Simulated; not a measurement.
{"film": "amorphous In–Ga–Zn oxide (In:Ga:Zn = 10:1:1)", "defect": "one added O", "series": "Added O atoms in amorphous In–Ga–Zn oxide (In:Ga:Zn = 10:1:1), from site to site", "method": "Plane-wave PAW DFT in our DFT code, at the one k-point (¼, ¼, ¼) and at the film's own fixed lattice. r²SCAN found the structures, with the middle of a smooth cutoff at 330 eV in the searches and then at 540 eV. HSE06, DD-PBE0 and HISS are single points at those structures, at 510 eV. DD-PBE0 has 1/ε∞ = 0.25 of exact exchange, by the film's calculated ε∞, and HISS is a double range-separated hybrid. An even number of electrons was relaxed without spin, and then tested for a lower magnetic state in r²SCAN, but in the hybrids only at a peroxide's saddles with a narrow gap. \"HSE06, relaxed\" is no single point, but has each structure converged again in HSE06. At each charge DFT relaxed starting structures about the site. Where a first round of those gave a form of the wanted sort, with an even number of electrons, a learned potential proposed more. The lowest form of that sort was taken, which needn't be the lowest in the cell. Where hops were searched, it then settled, step by step, into any lower minimum that it reaches with its charge kept, either over less than 0.2 eV or, if that minimum is no hop away, by a way no higher than its lowest hop. The film wasn't annealed about it. At −2 the added O is an oxide ion like the rest, and is taken to be the one that is left over when all O are matched to the perfect film's sites by the least movement. At 0 two O are bonded, as a peroxide. The first starts lay within about 3.5 Å of the chosen O, and were followed wherever they relaxed to. The charge −1, which has one hole within 4.2 Å of the added O, was searched from their forms. A single hole counts as trapped if two atoms have at least 0.45 of its spin in r²SCAN, by Hirshfeld's moments. r²SCAN tends to spread a hole, and to distort the film too little about it. It may find none where a hybrid would, and the hybrids' single points may bind one too weakly. That, or a missed form, would make the correlation energy U too low. So a hole was also relaxed in HSE06 directly, with the metals pushed back from one O near the defect, and the spin set there. It began from r²SCAN's lowest minimum, or from the form with no hole, and r²SCAN's starts may include its result. In \"HSE06, relaxed\", levels and comparisons between sites take the lower of the two forms, unless that hole went over 4.2 Å away. Where it's over 0.1 eV the lower, those comparisons leave out the other methods' values that involve this charge, as a film's means always do. They leave out those values in every method where HSE06's hole didn't stay at the defect, and r²SCAN's lies over 0.2 eV above one that spread or went elsewhere. A formation energy has the Fermi level at the same method's conduction edge, counts O from ½O₂ at rest, and has Kumagai and Oba's correction for a charge's images. A level (q/q′) is the Fermi level at which those charges' lowest forms tie. Unless they say otherwise, levels are counted from the same method's conduction edge in the perfect cell, with its atoms at rest, so a positive one is in the band. The valence edge is that cell's highest filled level, and a level under it means that the holes would rather be in the band. Two charges' forms may lie at different places, and what is calculated from both then includes the energy of that move. The edges are from a 2×2×2 mesh through Γ. Electrons that spread over more than a quarter of the atoms are the band's, and give no value. Atoms' charges and spins, lengths and harmonic wavenumbers are r²SCAN's, the last with all but the defect's own atoms held. A free energy adds the ideal gases, those atoms' modes and an O₂'s spin states, less the chosen O's three modes for each O of the film that those atoms include or replace, and no other change in the film's vibrations or edges. To see whether the glass itself had relaxed, each of r²SCAN's forms was undone and relaxed, which can miss a gain. A form one hop away wasn't, and may include one. It's the end of a hop that was recorded, and others may end lower. In, Ga and Zn count as bonded to O, F or N within 2.65, 2.35 and 2.5 Å, and to Cl within 0.35 more. Two anions are bonded within 2.1 Å, or 2.3 with Cl. A metal's count of O leaves out an added O₂. Its bond to O is broken or made if it passes that length by 0.15 Å on both sides. Coordinates are in Å from the middle of the defect's anions, or from the O that has most of a lone hole, as are a form's distances to the chosen site and to other forms. The film's change leaves out any atom that is added or taken out, with its bonds.", "film's_making": "The film is modelled by 7 cubic, periodic and stoichiometric cells of 177 atoms, with no surface and no hydrogen of their own. A learned potential cooled each from a melt, at 30 K/ps from 1,900 to 700 K, at no pressure. Most compositions were cooled more slowly, but those like this one then tend to crystallise. 1 more of this film's cells was dropped for beginning to crystallise. r²SCAN relaxed the cells to zero pressure, though a cube keeps a shear stress of about 1 GPa, and aged them: it put a vacancy (neutral, and +2) or a proton at each O, or a hydride beside each metal atom, relaxed, undid that and relaxed again, and kept any form that was over 0.04 eV lower with no O–O or metal–metal bond. A wider search can still find lower ones. A sputtered or ALD film isn't made so, and its structure may differ.", "known_errors": "At 30 sites of ten such defects in three compositions, r²SCAN's search was repeated with up to twice the starts and other random shakes. Of their 55 forms, 51 kept their energy within 0.05 eV. The other four differed by 0.3 to 0.5 eV (20 to 35% of r²SCAN's mean gap), two each way, so a search can miss a lower form. In cells four times as large, relaxed again in r²SCAN at the lower cutoff and with no new search, 55 formation energies moved by 0.13 eV, and 39 levels by 0.12 (root mean squares; both about 9% of that gap). Those of charged added O, of two holes and of two trapped electrons moved by up to 0.5. At the same structures, 16 r²SCAN levels differed in VASP by 0.04 eV, and 47 formation energies by 0.08 (root mean squares; 3 and 6% of that gap). From each method's conduction edge, 27 two-electron levels of added O, and of N, F or Cl in an O's place, lay on average 0.60 eV higher in r²SCAN than in the RPA with G₀W₀'s edge, and 0.42 higher in HSE06 (20 and 14% of G₀W₀'s gap). DD-PBE0's and HISS's differed from the RPA's by 2 and 4% of it (root mean squares).", "lab_check": "No energy or level of this defect in an amorphous film was compared with a measurement, so those and their trends with composition are unchecked. We found no sound measured energy of a peroxide of In, Ga or Zn. In crystals, the enthalpies of making Li₂O₂, SrO₂ and BaO₂ from their metals' oxides and O₂ were compared with measured ones, at 298 K and with r²SCAN's harmonic modes. HSE06's were too high by 0.29 eV for each added O (a root mean square; 49% of their size), which misses our bar of 0.2 eV, DD-PBE0's by 49%, HISS's by 41% and r²SCAN's by 27%. HSE06's changes between metals were off by 17% of the measured changes, within our bar of 50%. HSE06's gap of amorphous InGaZnO₄ is 21% under measured ones, and DD-PBE0's and HISS's are 8 to 9% over.", "cell": {"atoms": "In60 Ga6 Zn6 O105", "side_Å": 13.34, "film's_density_g/cm³": 6.57}, "site": "cell 1, site 130, an O that was chosen at random, apart from its cell's others", "cell's_gap_eV": {"r²SCAN": 1.03, "HSE06": 2.08, "DD-PBE0": 2.76, "HISS": 2.98, "HSE06, relaxed": 2.15}, "calculated_static_permittivity_in_the_correction": 14.6, "charges": [{"charge": "0", "starting_structures": "42", "it_is": "a peroxide ion", "bonds": ["O–O at 1.470 Å"], "its_anions": [{"atom": "O", "its_metals_(and_how_many_O_each_has)": "In at 2.23 Å (5 O), In at 2.25 Å (6 O)", "Bader_charge_e": -0.7}, {"atom": "O", "its_metals_(and_how_many_O_each_has)": "Zn at 1.97 Å (4 O), In at 2.26 Å (6 O), In at 2.41 Å (6 O)", "Bader_charge_e": -0.72}], "from_the_chosen_site_Å": 3.26, "film's_change": {"furthest_move": "O by 0.77 Å", "move_over_0.5_Å": "1 O and 1 In", "bonds_broken": "2 In–O and 1 Zn–O", "bonds_made": "1 In–O"}, "atoms_within_3.5_Å_xyz": "O -0.22 -0.15 -0.68; O 0.22 0.15 0.68; Zn -1.35 0.71 1.73; In 2.07 1.32 0.09; In 1.06 -1.68 -1.73; In -0.41 1.46 -2.20; O 2.56 -0.86 -0.44; In 1.74 -1.54 1.48; O 0.62 -2.87 0.17; O 0.73 2.98 0.07; O 1.69 1.87 -1.96; O 0.08 -0.39 -3.20; O -2.36 1.66 -1.45; In -3.17 -0.24 -0.83; O -3.09 0.01 1.23; O -2.16 -1.80 -1.78; O 2.73 0.38 1.93; O -0.16 0.66 3.34", "its_own_atoms'_wavenumbers_cm⁻¹": [900, 491, 420, 307, 294, 236], "formation_energy_eV": {"r²SCAN": 0.75, "HSE06": 0.94, "DD-PBE0": 0.93, "HISS": 0.83, "HSE06, relaxed": 0.94}, "to_add_for_a_free_energy_eV": {"against": "0.2 bar of O₂"}}, {"charge": "−1", "starting_structures": "16, of which 10 trapped their charge on other atoms and 1 spread the hole over many atoms", "its_anions": [{"atom": "O", "its_metals_(and_how_many_O_each_has)": "In at 2.13 Å (6 O), In at 2.14 Å (7 O), In at 2.18 Å (6 O)", "Bader_charge_e": -1.18, "spin": 0.25}], "atoms_with_at_least_0.1_of_the_hole's_spin": [{"atom": "O", "its_metals_(and_how_many_O_each_has)": "In at 2.21 Å (6 O), In at 2.33 Å (6 O), In at 2.36 Å (7 O)", "Bader_charge_e": -0.92, "spin": 0.66, "is_the_defect's_own_atom": false}, {"atom": "O", "its_metals_(and_how_many_O_each_has)": "In at 2.13 Å (6 O), In at 2.14 Å (7 O), In at 2.18 Å (6 O)", "Bader_charge_e": -1.18, "spin": 0.25, "from_the_first_Å": 2.29, "is_the_defect's_own_atom": true}], "from_the_chosen_site_Å": 5.3, "film's_change": {"furthest_move": "O by 0.93 Å", "move_over_0.5_Å": "2 O", "bonds_made": "1 In–O"}, "atoms_within_3.5_Å_xyz": "O 0.00 0.00 0.00; In 0.34 1.47 1.50; In 0.16 -1.11 -1.82; In -1.20 -1.38 1.19; O 0.17 1.24 -1.92; O -0.65 -2.60 -0.37; O 2.42 0.51 1.11; In 2.27 1.21 -0.91; O -1.13 0.30 2.62; O -1.38 2.48 0.63; O -2.98 -0.65 0.06; O 2.30 -0.63 -1.99; O 1.34 2.87 0.04; O 0.36 -2.01 2.52; In -3.06 1.49 -0.24; In 2.35 -1.27 2.15; In -0.39 3.24 -1.18", "formation_energy_eV": {"r²SCAN": 0.5, "HSE06": 0.79, "DD-PBE0": 0.48, "HISS": 0.34, "HSE06, relaxed": 0.75}, "of_which_the_images'_correction_in_r²SCAN_eV": 0.08, "the_hole_as_it_relaxed_in_HSE06_directly,_with_that_method's_lengths_and_spins": {"its_anions": [{"atom": "O", "its_metals_(and_how_many_O_each_has)": "In at 2.12 Å (6 O), In at 2.13 Å (7 O), In at 2.17 Å (6 O)", "spin": 0.21}], "atoms_with_at_least_0.1_of_the_hole's_spin": [{"atom": "O", "its_metals_(and_how_many_O_each_has)": "In at 2.20 Å (6 O), In at 2.33 Å (6 O), In at 2.39 Å (7 O)", "spin": 0.73, "is_the_defect's_own_atom": false}, {"atom": "O", "its_metals_(and_how_many_O_each_has)": "In at 2.12 Å (6 O), In at 2.13 Å (7 O), In at 2.17 Å (6 O)", "spin": 0.21, "from_the_first_Å": 2.28, "is_the_defect's_own_atom": true}], "from_the_chosen_site_Å": 5.29, "from_the_other_charges'_forms_Å": {"0": 5.4, "−2": 0.4}, "film's_change": {"furthest_move": "O by 0.91 Å", "move_over_0.5_Å": "1 O", "bonds_broken": "1 In–O", "bonds_made": "1 In–O"}, "formation_energy_eV": {"HSE06, relaxed": 0.75}}}, {"charge": "−2", "starting_structures": "39", "it_is": "an oxide ion", "its_anions": [{"atom": "O", "its_metals_(and_how_many_O_each_has)": "In at 2.06 Å (6 O), In at 2.07 Å (6 O), In at 2.16 Å (6 O)", "Bader_charge_e": -1.3}], "from_the_chosen_site_Å": 5.2, "film's_change": {"furthest_move": "O by 1.13 Å", "move_over_0.5_Å": "4 O", "bonds_broken": "2 In–O", "bonds_made": "4 In–O and 1 Zn–O"}, "atoms_within_3.5_Å_xyz": "O 0.00 0.00 0.00; In -1.29 -1.16 1.12; In 0.11 -0.52 -2.00; In 0.29 1.70 1.29; O 2.40 0.85 0.91; O 0.36 1.63 -2.24; O -1.21 0.63 2.50; O -0.98 -2.82 -0.11; O 0.31 -1.70 2.46; In 2.30 1.62 -1.12; O -3.04 -0.34 -0.05; O -1.41 2.72 0.43; In 2.27 -0.90 2.03; O 2.31 -0.25 -2.17; O 2.51 -2.24 0.23; O 1.26 3.18 -0.11", "its_own_atoms'_wavenumbers_cm⁻¹": [587, 501, 228], "highest_filled_Kohn–Sham_level,_where_it's_over_the_valence_edge_and_lies_at_the_defect,_from_the_conduction_edge_eV": {"HSE06": -1.58, "DD-PBE0": -2.27, "HISS": -2.49, "HSE06, relaxed": -1.63}, "formation_energy_eV": {"r²SCAN": 0.06, "HSE06": 0.11, "DD-PBE0": -0.51, "HISS": -0.75, "HSE06, relaxed": 0.03}, "of_which_the_images'_correction_in_r²SCAN_eV": 0.29, "to_add_for_a_free_energy_eV": {"against": "0.2 bar of O₂", "100 °C": 0.38}}], "between_the_charges'_forms_in_r²SCAN_Å": {"0 and −1": 5.4, "0 and −2": 5.1, "−1 and −2": 0.4}, "levels_from_the_conduction_edge_eV": {"(0/−2)": {"r²SCAN": -0.35, "HSE06": -0.41, "DD-PBE0": -0.72, "HISS": -0.79, "HSE06, relaxed": -0.46}, "(0/−1)": {"r²SCAN": -0.25, "HSE06": -0.15, "DD-PBE0": -0.45, "HISS": -0.49, "HSE06, relaxed": -0.19}, "(−1/−2)": {"r²SCAN": -0.44, "HSE06": -0.68, "DD-PBE0": -0.98, "HISS": -1.1, "HSE06, relaxed": -0.72}}, "those_levels_over_the_valence_edge_eV": {"(0/−2)": {"r²SCAN": 0.68, "HSE06": 1.66, "DD-PBE0": 2.05, "HISS": 2.19, "HSE06, relaxed": 1.69}, "(0/−1)": {"r²SCAN": 0.78, "HSE06": 1.93, "DD-PBE0": 2.31, "HISS": 2.49, "HSE06, relaxed": 1.96}, "(−1/−2)": {"r²SCAN": 0.59, "HSE06": 1.4, "DD-PBE0": 1.78, "HISS": 1.89, "HSE06, relaxed": 1.43}}, "correlation_energy_U,_the_second_electron's_level_less_the_first's_eV": {"r²SCAN": -0.18, "HSE06": -0.53, "DD-PBE0": -0.53, "HISS": -0.61, "HSE06, relaxed": -0.53}, "stablest_of_these_charges_at_the_conduction_edge,_before_any_hop": {"r²SCAN": "−2", "HSE06": "−2", "DD-PBE0": "−2", "HISS": "−2", "HSE06, relaxed": "−2"}, "those_methods_agree_on_it": true, "notes": ["At charge −2, this is the form into which it settled while its hops were searched, 0.08 eV under the first search's lowest in r²SCAN."], "note_on_the_runs": "A run of rough relaxations has up to four, with the time of all and the steps of the longest.", "run_times": ["rough r²SCAN relaxations of a search, in our DFT code, 45 runs (177 to 178 atoms): 120 to 1,632 s each on 4 vCPUs (AMD EPYC, AMD EPYC 9755, Intel Xeon).", "relaxations with a learned potential, and not DFT, 2 runs (178 atoms): 7 to 8 s each on one shared H100.", "r²SCAN relaxation and single point, in our DFT code, 5 runs (178 atoms): 298 to 558 s each on 8 vCPUs (AMD EPYC 9755).", "single points in HSE06, DD-PBE0, HISS, with the search for lower states, in our DFT code, 5 runs (178 atoms): 45 to 110 s each on one H100.", "HSE06 relaxation and single point, in our DFT code, 7 runs (178 atoms): 24 to 51 s each on one H100.", "r²SCAN force constants by finite differences, in our DFT code, 4 runs (177 to 178 atoms): 272 to 725 s each on 8 vCPUs (AMD EPYC, AMD EPYC 9755).", "the molecule O₂ in each method, in our DFT code (2 atoms): 82 s on one H200.", "rough r²SCAN relaxations of a search, in our DFT code (177 atoms): 66 s on 8 vCPUs (AMD EPYC).", "r²SCAN relaxation and single point, in our DFT code (177 atoms): 14 s on one H200.", "single points in HSE06, DD-PBE0, HISS, with the search for lower states, in our DFT code (177 atoms): 46 s on one H200.", "HSE06 relaxation and single point, in our DFT code (177 atoms): 21 s on one H200.", "single points in r²SCAN, HSE06, DD-PBE0, HISS, with the search for lower states, in our DFT code (177 atoms): 138 s on one H200.", "single points in HSE06, with the search for lower states, in our DFT code (177 atoms): 45 s on one H200."]}